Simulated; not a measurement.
{"step": "SiHCl3* → SiHCl2* + Cl*", "covered_by": "iPr-dad*, 1 in the cell, or 0.6 a nm²", "abbreviations": {"iPr-dad": "1,4-diisopropyl-1,4-diazabutadiene, C8H16N2"}, "face": "NiSi(111)", "about": "Part of a network of reactions for the thermal atomic layer deposition of NiSi on itself. The slab was cut from the crystal at rev-vdW-DF2's lattice (a = 5.156, b = 3.364, c = 5.600 Å), and is 8.2 Å thick, with its lowest 57% of atoms held and Ni and Si outermost. In rev-vdW-DF2 it had the lowest surface energy, by only 1 to 3%, of 39 endings of 9 low-index faces that aren't polar, each in its smallest cell, at chemical potentials midway between those of the film's equilibria with its two neighbouring solids. In rev-vdW-DF2's tests of this slab with Cl, CO and an adatom, a finer k-mesh than the energies' moved an energy of adsorption by up to 0.01 eV (0.8%), a wider cell (where the site was the same) by 0.009 eV (0.7%), and more held layers by 0.03 eV (2.3%), where the percentages are of those energies' mean size.", "method": "Plane-wave PAW DFT in our DFT code. rev-vdW-DF2 made the structures and vibrations, from starts that learned potentials proposed, and r²SCAN+rVV10, optB88-vdW and RPBE are single points on those structures. optB88-vdW is close kin to rev-vdW-DF2, so their agreement shows little. RPBE has no dispersion, so it binds large fragments too weakly, to the slab and to each other. A star marks what is adsorbed. Energies are electronic, with no zero-point energy unless they say so. PET-MAD ran with D3 dispersion. The slab is Ni56Si64, with its lowest 68 atoms held, in a cell of 1.54 nm² by 25 Å, with a dipole correction. Its k-mesh is 2×2 shifted for structures and 3×3 shifted for energies, which are extrapolated from a Gaussian smearing of 0.2 eV. Each energy had a search for lower electronic states. rev-vdW-DF2's also tested for a magnet, and the other methods have spin only where it found one. In a bond or a structure the slab's atoms are marked (s) and the layer's (l), and z is from the slab's highest atom under the layer alone. Atoms count as bonded within 1.22 times the sum of their covalent radii plus 0.1 Å, and hollows of different stacking aren't told apart. Wavenumbers are with the slab held still, so by the reduced mass the stretch of a bond to one of its atoms is too low, by up to about half where that atom is much the lighter. The layer is held still too, so the stretch of a heavy atom's bond to one of its light atoms can be several times too low. The layer's copies are spectators, and whatever the equation names is added to them. Every structure has that same count, which stay whole on the slab but are arranged anew, and its energy is taken against the layer alone, as its own search arranged it, which needn't be the lowest way. What is added can squeeze the spectators into the rest of a small cell, which can cost more than on a wide face at this coverage. Only a metal atom that is added, bare or in a complex, may bond to spectators, and not if one of its ligands is their like. Any other bond to one counts as another species, and so as another step. Whether such a layer would form, or last at a process's temperature, isn't tested here. Each reactant and product is at its lowest found, in a cell of its own with the whole layer. But SiHCl3* was sought by landing the free molecule, so a lower form may lie behind a barrier. A path may pass through such a form, and the values still count from the given one.", "the_layer_alone_in_rev-vdW-DF2": {"copies_by_their_bonds": {"C to 1 Si; N to 1 Si (×2)": 1}}, "search": "The learned potential PET-MAD began 18 scans and 40 guesses with the bonds half made, tried tops in 80 further arrangements of the spectators, and refined the lowest. DFT tried 1 of its lowest paths, and a lower one may exist. Moves between sites, of the spectators too, are taken to be faster than the step.", "known_errors": ["Against 15 barriers of small molecules on Ru, Rh, Ir and NiAl, derived from measurements (three are those of functionals that match molecular beams, one of them RPBE), the mean absolute error was 0.41 eV (46% of the mean size) in rev-vdW-DF2, 0.50 (55%) in r²SCAN+rVV10, 0.35 (39%) in optB88-vdW and 0.16 (18%) in RPBE. On average rev-vdW-DF2 put the 7 from the gas 0.56 eV (77%) too low, the 5 splittings on the surface 0.29 eV (31%) too low and the 3 recombinations 0.28 eV (22%) too high. In rev-vdW-DF2, 29 differences between them of over 0.2 eV (0.87 on average) were 58% off, and 86% had the right sign. So rev-vdW-DF2 missed our pass mark (0.2 eV and 25%, with differences under 50% off and 85% right in sign). RPBE met it. Trends between faces are barely tested. No measured case had a halogen, a precursor or a large ligand, or was on Mo or a silicide.", "That check is of clean faces. Among spectators only two values were checked, water's binding among O on Ru and CO's barrier to burning among O on Rh (with 0.44 of a layer, against the measured 0.5), and the mean absolute error was 0.18 eV (20% of the mean size) in rev-vdW-DF2, 0.33 (37%) in r²SCAN+rVV10, 0.18 (21%) in optB88-vdW and 0.27 (30%) in RPBE. These are too few for a pass.", "A lower arrangement may exist. A fragment that is no step's reactant has seldom had such a start.", "Of 161 random states and tops on covered faces, a search twice as long from another seed found one lower by over 0.1 eV for 29 (18%), by 1.12 eV at most, and only a higher one for 25. It found one for 1 of the 2 that had none.", "In 14 random cases with no spin in the narrower cells, VASP's r²SCAN+rVV10 gave the saddles' heights over their two ends within 0.008 eV of this program's on average (1.0% of their mean size), and 0.04 eV at worst."], "outcome": "On the lowest proposed path DFT couldn't converge this step's saddle, so the barrier is only an estimate, which may be too high or too low. The top is no stationary point: DFT relaxed it with its reacting coordinates held where PET-MAD's path was highest, and with springs on any other bond within the adsorbate that was about to part. Its distances from the slab were held too, as a first relaxation slid away from that point or was otherwise unsound. ", "reaction_energy_eV": {"covered": {"rev-vdW-DF2": -1.5, "r²SCAN+rVV10": -1.7, "optB88-vdW": -1.49, "RPBE": -1.24, "range": "0.46 eV, 31% of their mean size (0.21 eV without RPBE)", "signs": "agree"}, "clean": {"rev-vdW-DF2": -1.39, "r²SCAN+rVV10": -1.56, "optB88-vdW": -1.38, "RPBE": -1.21}}, "in_rev-vdW-DF2": {"apart": {"SiHCl3*": "it lies clear of the slab", "Cl*": "Cl to 1 Si", "SiHCl2*": "Si to 1 Si"}, "at_the_top": {"bonds_to_the_slab_Å": {"Si2–Ni(s)": [2.65], "H3–Ni(s)": [1.6]}, "own_bonds_Å": {"Cl1–Si2": 2.07, "Si2–H3": 1.62, "Si2–Cl4": 2.06, "Si2–Cl5": 2.07}, "bader_charge_e": -0.18, "bader_charges_e": {"Cl1": -0.74, "Si2": 2.54, "H3": -0.5, "Cl4": -0.74, "Cl5": -0.73}, "work_function_eV": {"the_layer_alone": 3.88, "with_it": 4.1}, "wavenumbers_cm-1": "110i 15i 28 38 84 103 152 174 202 396 494 531 542 1150 1488", "to_the_nearest_spectators_Å": ["Cl1–H(l) 3.17"]}}, "notes": ["Some of the clean face's values are from a cell of another width.", "In RPBE the reactant lies above the free molecule at this structure, so barriers and rates from that state mean little there."], "doubts": ["The barrier to getting through the layer from the gas has no estimate here, and may be what limits this step."], "run_times": ["a search for a fragment's layers with the learned potential PET-MAD (276 atoms): 7,691 s on 16 vCPUs (AMD EPYC).", "anneals by molecular dynamics, and relaxations with a learned potential, and not DFT (146 atoms): 81 s on one shared H100.", "relaxations with a learned potential, and not DFT (146 atoms): 2 s on one shared H100.", "rev-vdW-DF2 relaxation of a slab in our DFT code, 4 runs (146 atoms): 213 to 655 s each on 16 vCPUs (AMD EPYC).", "rev-vdW-DF2 single point on a slab in our DFT code, with a search for lower electronic states, 4 runs (146 to 151 atoms): 151 to 984 s each on 16 vCPUs (AMD EPYC, Intel Xeon).", "a search for a fragment's poses with the learned potential PET-MAD (125 atoms): 744 s on 16 vCPUs (Intel Xeon).", "a search for a step's saddles with the learned potential PET-MAD, 2 runs (125 to 151 atoms): 2,302 to 2,893 s each on 16 vCPUs (AMD EPYC, Intel Xeon).", "a search for a fragment's poses among spectators with the learned potential PET-MAD (151 atoms): 406 s on 16 vCPUs (Intel Xeon).", "rev-vdW-DF2 search for a saddle and its ends in our DFT code, with the learned potential PET-MAD choosing the steps (151 atoms): 6,049 s on 16 vCPUs (Intel Xeon).", "r²SCAN+rVV10 single point on a slab in our DFT code, with a search for lower electronic states, 2 runs (146 to 151 atoms): 288 to 300 s each on 16 vCPUs (AMD EPYC).", "optB88-vdW single point on a slab in our DFT code, with a search for lower electronic states, 2 runs (146 to 151 atoms): 91 to 265 s each on 16 vCPUs (AMD EPYC, Intel Xeon).", "RPBE single point on a slab in our DFT code, with a search for lower electronic states, 2 runs (146 to 151 atoms): 93 to 191 s each on 16 vCPUs (AMD EPYC, Intel Xeon).", "rev-vdW-DF2 relaxation of a held top in our DFT code, with the learned potential PET-MAD choosing the steps (151 atoms): 136 s on 16 vCPUs (AMD EPYC).", "rev-vdW-DF2 force constants of an adsorbate by finite differences in our DFT code (151 atoms): 1,609 s on 16 vCPUs (Intel Xeon)."]}